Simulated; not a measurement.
{"formula": "Be2SnGeP4", "space_group": "I-4", "property": "surface energy and band edges", "of": {"face": "(1 1 0)", "terminations": ["P, with BeGe at 0.20 Å beneath it as cut", "P, with BeSn at 0.09 Å beneath it as cut"]}, "method": {"name": "r²SCAN on a slab, with HSE06 for the band edges that are marked so", "program": "dft", "known_error": "In our tests on ten faces, ionisation energies were on average 0.4 eV off in HSE06 and 0.8 in r²SCAN, and up to 1.1 and 1.7 too low (MgO), and seven faces' affinities 0.3 and 0.4 eV off on average, and up to 0.9 and 1.2; the surface energy is untested."}, "notes": ["The band edges are the crystal's own, and leave out the face's states in the gap, which either side may hold.", "The cut breaks 5.0 Be–P (2.18 to 2.20 Å), 2.5 Ge–P (2.35 Å) and 2.5 Sn–P (2.49 Å) bonds per nm², for the two new faces together.", "The slab's two sides differ, so its energy and stress are their means, and any pair of numbers is in the order of the terminations.", "The slab is bare and stoichiometric. A learned potential (PET-OMat) chose its cut and starting positions, from which r²SCAN relaxed it, with its middle held. A reconstruction may have been missed.", "The values leave out spin–orbit coupling.", "The remaining notes are on the crystal's structure and ground state.", "The gap in r²SCAN is typically 20 to 30% too narrow, by our tests."], "structure": {"cell": {"a": 5.298, "c": 10.646}, "sites": [["Be", "2a", 0, 0, 0], ["Be", "2c", 0, 0.5, 0.25], ["Sn", "2b", 0, 0, 0.5], ["Ge", "2d", 0, 0.5, 0.75], ["P", "8g", 0.2121, 0.235, 0.1302]], "relaxed_in": "r²SCAN", "starting_structure": "a calculated one from the Open Quantum Materials Database", "slab": {"atoms": 40, "thickness_A": 18.7, "surface_cell": {"a": 6.51, "b": 6.51, "gamma": 109.7}}}, "values": {"mean_surface_energy_J_per_m2": 1.04, "ionisation_energy_eV": [5.57, 5.34], "electron_affinity_eV": [4.4, 4.17], "ionisation_energy_hse06_eV": [5.8, 5.56], "electron_affinity_hse06_eV": [4.18, 3.94], "empty_surface_states_below_conduction_bottom_eV": 0.56, "mean_tensile_surface_stress_averaged_over_directions_N_per_m": 0.5, "outer_atoms_move_out_from_slab_middle_A": [{"P": 0.09}, {"P": 0.02}]}, "ground_state": {"method": "r²SCAN", "program": "dft", "energy_above_hull_meV_per_atom": 15, "magnetic_order": "none"}, "run_times": {"this_property": ["The learned potential PET-OMat, first guess at the structure, which DFT may not use (8 atoms): 9 s on 4 vCPUs (Intel Xeon).", "The learned potential PET-OMat, screening and relaxations of candidate slabs, 3 runs (at most 128 atoms): from 60 s (1 face) to 4.5 min (14 faces) on 16 vCPUs, summing to 6.8 min.", "r²SCAN single point, 35 runs: from 11 s (16 atoms, 72 k-points) to 4.8 min (80 atoms, 54 k-points, cell with vacuum) on 16 vCPUs, summing to 39 min.", "r²SCAN single point, 8 runs: from 10 s (8 atoms, 112 k-points) to 2.0 min (48 atoms, 18 k-points, cell with vacuum) on 4 vCPUs, summing to 4.9 min.", "r²SCAN relaxation in a fixed cell (24 atoms, 9 k-points, cell with vacuum, 5 steps): 38 s on 4 vCPUs (Intel Xeon 6975P-C).", "r²SCAN relaxation in a fixed cell, 12 runs (cell with vacuum): from 21 s (24 atoms, 12 k-points, 6 steps) to 3.0 min (80 atoms, 24 k-points, 6 steps) on 16 vCPUs (AMD EPYC), summing to 15 min.", "r²SCAN relaxation in a fixed cell (48 atoms, 8 k-points, cell with vacuum, 10 steps): 6 s on one H100 GPU.", "r²SCAN single point with band energies, 4 runs (cell with vacuum): from 82 s (40 atoms, 25 k-points, bands at 20 k-points) to 3.6 min (64 atoms, 18 k-points, bands at 22 k-points) on 16 vCPUs (AMD EPYC), summing to 9.0 min.", "r²SCAN single point with band energies, 2 runs (8 atoms, bands at 1 k-point): 8 s (5×5×5 k-mesh) and 8 s (4×4×4 k-mesh) on 4 vCPUs (AMD EPYC).", "HSE06 single point with band energies, 2 runs (8 atoms, 5×5×5 k-mesh): 11 s (bands at 1 k-point) and 20 s (bands at 3 k-points) on 16 vCPUs (AMD EPYC).", "HSE06 single point, 6 runs (cell with vacuum): from 3.3 min (24 atoms, 9 k-points) to 34 min (48 atoms, 12 k-points) on 16 vCPUs (AMD EPYC), summing to 82 min.", "Together these used 41 vCPU-hours and 6 s of an H100.", "These runs were for 7 cuts of its faces together."]}}